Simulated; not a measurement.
{"formula": "LiCaBi", "space_group": "Pnma", "property": "lattice thermal conductivity", "of": {"temperature_K": 300}, "method": {"name": "the phonons' Boltzmann equation with three-phonon, four-phonon and isotope scattering, and wave-like tunnelling between branches, on forces from r²SCAN+rVV10", "program": "The DFT code, phono3py 4.13 and FourPhonon 1.3, with our own scripts for the force constants", "known_error": "In our test of r²SCAN near 300 K on 44 crystals that are bonded in three dimensions, it lay typically 13% above single crystals' measured values and 50% above polycrystals', and one in ten was off by a factor of 2."}, "notes": ["The crystal is taken as perfectly ordered, and any mixing of its elements on one kind of site, as in a solid solution, would usually lower the conductivity, and greatly if their masses differ widely.", "The conductivity is a mean over directions, for the perfect lattice as it is at 0 K, whether or not that survives to this temperature.", "The force constants were fitted to the forces in 118 randomly displaced supercells, with Born charges found by perturbation theory with r²SCAN.", "The strongest bonds set the cubic forces' share, which says little of a loosely held atom.", "The carriers' medians are weighted by the heat that each mode carries, and that of the free path needn't be the product of the other two. These medians follow whichever modes still carry the heat, so more scattering can raise them.", "Branches are counted from the lowest at each wavevector.", "The phonons' mesh has 637 wavevectors, and a listed mode's share of the heat is that of all its equivalent wavevectors together. The modes nearest Γ also stand for the longer waves that the mesh misses, so their shares, and those of the lowest frequencies, depend on the mesh.", "Tunnelling between branches is in the conductivity, and is left out of the shares of the heat and of the medians.", "Wavevectors q are in the reciprocal axes of the conventional cell.", "The vibrations are calculated without spin–orbit coupling, which can shift them with such heavy atoms.", "The remaining notes are on the crystal's structure and ground state.", "The ground state's two gaps alone don't show whether spin–orbit coupling has inverted the bands.", "Without spin–orbit coupling, the gap in r²SCAN+rVV10 of a compound of Pb, Bi or Po can be far wider than the real one, as it is in PbTe and Bi₂Te₃.", "With spin–orbit coupling a gap in r²SCAN+rVV10 is usually too narrow, unless the bands are inverted, so it needn't be nearer the real one than the gap without."], "values": {"conductivity_W_per_m_K": 3.3, "conductivity_by_axis_W_per_m_K": {"a": 3.7, "b": 3.6, "c": 2.7}, "isotopically_pure_conductivity_W_per_m_K": 3.4, "conductivity_in_100_nm_grains_W_per_m_K": 2.1, "conductivity_by_axis_within_one_100_nm_grain_W_per_m_K": {"a": 2.2, "b": 2.4, "c": 1.8}, "frequency_below_which_heat_is_carried_in_100_nm_grains_cm-1": {"50%": 46, "90%": 81}, "percent_of_heat_by_the_lowest_three_branches_in_100_nm_grains": 64, "lattice_thermal_diffusivity_mm2_per_s": 2.2, "isochoric_heat_capacity_MJ_per_m3_K": 1.5, "heat_carriers": {"median_free_path_nm": 48, "median_speed_km_per_s": 1.8, "median_lifetime_ps": 25, "percent_of_heat_capacity_that_carries_half_the_heat": 1.2}, "frequency_below_which_heat_is_carried_cm-1": {"50%": 38, "90%": 71}, "percent_of_heat_by_frequency_cm-1": {"0 to 20": 12, "20 to 40": 42, "40 to 60": 28, "60 to 80": 12, "80 to 100": 1, "100 to 120": 0, "120 to 140": 1, "140 to 160": 2, "over 160": 3}, "percent_of_heat_by_branch": {"1": 27, "2": 19, "3": 29, "4": 5, "5": 4, "6": 3, "7 to 36": 14}, "modes_that_carry_the_most_heat": [{"branch": 3, "at": "q = (1/7, 0, 0)", "equivalent_wavevectors": 2, "frequency_cm-1": 22, "speed_km_per_s": 3.5, "lifetime_ps": 180, "percent_of_heat": 5.8}, {"branch": 3, "at": "q = (0, 1/13, 0)", "equivalent_wavevectors": 2, "frequency_cm-1": 20, "speed_km_per_s": 3.6, "lifetime_ps": 95, "percent_of_heat": 2.8}, {"branch": 2, "at": "q = (1/7, 1/13, 1/7)", "equivalent_wavevectors": 8, "frequency_cm-1": 23, "speed_km_per_s": 2.2, "lifetime_ps": 68, "percent_of_heat": 2.4}, {"branch": 3, "at": "q = (0, 1/13, 1/7)", "equivalent_wavevectors": 4, "frequency_cm-1": 30, "speed_km_per_s": 3.6, "lifetime_ps": 44, "percent_of_heat": 2.3}, {"branch": 1, "at": "q = (1/7, 1/13, 0)", "equivalent_wavevectors": 4, "frequency_cm-1": 18, "speed_km_per_s": 2.1, "lifetime_ps": 120, "percent_of_heat": 2.2}, {"branch": 3, "at": "q = (1/7, 0, 1/7)", "equivalent_wavevectors": 4, "frequency_cm-1": 27, "speed_km_per_s": 3.0, "lifetime_ps": 54, "percent_of_heat": 2.1}, {"branch": 3, "at": "q = (1/7, 1/13, 1/7)", "equivalent_wavevectors": 8, "frequency_cm-1": 36, "speed_km_per_s": 3.3, "lifetime_ps": 22, "percent_of_heat": 1.8}, {"branch": 1, "at": "q = (1/7, 0, 1/7)", "equivalent_wavevectors": 4, "frequency_cm-1": 18, "speed_km_per_s": 2.0, "lifetime_ps": 92, "percent_of_heat": 1.6}], "heat_capacity_weighted_anharmonic_linewidth_percent_of_frequency": 1.5, "cubic_forces_at_classical_thermal_displacements_percent_of_harmonic": 20, "four_phonon_percent_of_heat_carrying_phonons_scattering": 10, "tunnelling_percent_of_conductivity": 2}, "structure": {"cell": {"a": 7.752, "b": 4.698, "c": 8.441}, "sites": [["Li", "4c", 0.1513, 0.25, 0.072], ["Ca", "4c", 0.0105, 0.25, 0.7026], ["Bi", "4c", 0.2679, 0.25, 0.4001]], "relaxed_in": "r²SCAN+rVV10", "starting_structure": "a calculated one from the Materials Project"}, "ground_state": {"method": "r²SCAN+rVV10", "program": "dft", "energy_above_hull_meV_per_atom": 0, "magnetic_order": "none"}, "notes_on_the_results": {"notes": ["The conductivity would be 12% higher without four-phonon scattering, and 1% lower in the relaxation-time approximation.", "Our own correction for the longest sound waves, which phono3py's mesh samples poorly, gives 12% of the conductivity.", "The grains' walls are taken to scatter every phonon. The conductivity in grains includes 0.08 W/(m K) of tunnelling, which was calculated again with the walls' scattering added to the modes' widths. The values by axis within one grain include tunnelling.", "By the fitted force constants, the lowest optical mode at Γ is 50 cm⁻¹, moving the atoms mostly along c, with 91% of its kinetic energy on Bi; and the lowest mode of the waves that double the cell, at q = (0, 0, 1/2), is 37 cm⁻¹, moving the atoms mostly along a, with 84% of its kinetic energy on Bi and 14% on Ca. Under 40 cm⁻¹ the fit can be off by tens of cm⁻¹, and can hide a weak instability. A mode can be low because its atoms are heavy, so these shares needn't show which atom is held most loosely.", "A separate calculation of its harmonic spectrum, by frozen waves, found no imaginary mode at its own wavevectors."]}, "run_times": {"this_property": ["Drawing of randomly displaced supercells: 1 s on 4 vCPUs (Intel Xeon).", "r²SCAN+rVV10 single point, 122 runs: from 8 s (48 atoms, 4 k-points) to 28 s (60 atoms, 2×2×2 k-mesh) on 16 vCPUs (AMD EPYC), summing to 30 min.", "r²SCAN DFPT permittivity and Born charges with their ground state (12 atoms, 90 k-points, 462-point k-mesh for the density and further k-points of its own for the field's response): 1.7 min on 16 vCPUs (AMD EPYC).", "phono3py and FourPhonon, phonon Boltzmann transport with three-phonon scattering and randomly sampled four-phonon processes, after a fit of force constants to given forces (12 atoms, 637 three-phonon q-points): 2.4 min on 16 vCPUs (Intel Xeon).", "Together these used 9.1 vCPU-hours."]}}